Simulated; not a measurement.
{"formula": "Ba2(H2PO3)2(C2O4)", "space_group": "C2/c", "property": "large polarons", "method": {"name": "r²SCAN+rVV10, by Fröhlich's model and Feynman's solution of it, from the band masses, the Born charges and the vibrations at Γ, with the response to a field in r²SCAN", "program": "dft", "known_error": "In our tests on six simple semiconductors and halides, the electrons' coupling lay within 20% of the value that follows from measurements in five (listed by Devreese, arXiv:cond-mat/0004497) and was half of it in CuCl (whose measured phonon we took from memory), and holes, edges of d or f bands and compounds of Pb, Bi or Po weren't tested."}, "notes": ["Masses are in electron masses, at the polar phonons' energy from each band edge, and α is the Fröhlich coupling. The model leaves out short-range forces, which can trap a carrier whatever its α.", "Here k is in the reciprocal vectors of the cell that is given.", "The remaining notes are on the crystal's structure and ground state.", "The gap in r²SCAN+rVV10 is typically 20 to 30% too narrow, by our tests."], "values": {"electron_frohlich_coupling": 7.58, "electron_polaron_binding_meV": null, "electron_polaron_mass_m_e": null, "hole_frohlich_coupling": 11.3, "hole_polaron_binding_meV": null, "hole_polaron_mass_m_e": null, "mean_longitudinal_polar_phonon_meV": 46}, "structure": {"cell": {"a": 12.338, "b": 7.861, "c": 11.084, "beta": 114.8}, "sites": [["Ba", "8f", 0.21, 0.2086, 0.1832], ["H", "8f", 0.0103, 0.4808, 0.8785], ["H", "8f", 0.0658, 0.1764, 0.5099], ["C", "8f", 0.0109, 0.1406, 0.8241], ["P", "8f", 0.111, 0.4158, 0.4387], ["O", "8f", 0.0509, 0.2319, 0.4224], ["O", "8f", 0.0787, 0.107, 0.6519], ["O", "8f", 0.1123, 0.1818, 0.9072], ["O", "8f", 0.1747, 0.4619, 0.5835], ["O", "8f", 0.1811, 0.4237, 0.3556]], "relaxed_in": "r²SCAN+rVV10", "starting_structure": "a measured one from the Crystallography Open Database"}, "ground_state": {"method": "r²SCAN+rVV10", "program": "dft", "energy_above_hull_meV_per_atom": 148, "magnetic_order": "none"}, "notes_on_the_results": {"notes": ["ε∞ is 2.71 and ε₀ is 6.23, and 1/ε∞ − 1/ε₀, as a mean over directions, is 0.208. The longitudinal polar modes that screen most lie between 21 and 165 meV. One mean stands for them only roughly.", "Electrons, at the zone-boundary point k = (1, 0, 0): the conductivity mass is 4.1, and α uses ⟨√m⟩² = 3.7. Summed over the polar modes, α is 7.58, and with a mean phonon of 46 meV the length √(ħ/2mω) is 4.8 Å. The polaron is bound by 412 meV, and its mass is 97. The polaron's binding and mass count as no value, since so strongly coupled a carrier may well trap itself and hop, which a large polaron's model doesn't describe.", "Holes, at Γ: the conductivity mass is 5.9, and α uses ⟨√m⟩² = 7.9. Summed over the polar modes, α is 11.29, and with a mean phonon of 45 meV the length √(ħ/2mω) is 3.3 Å. The polaron is bound by 735 meV, and its mass is 2800. With the band's anisotropy, the coupling adds to the polaron's mass, to first order, as α = 17.27 would in a round band. By direction and band, the masses run from about 2.2 to 53 or more, so one mass stands for them only roughly. The polaron's binding and mass count as no value, since so strongly coupled a carrier may well trap itself and hop, which a large polaron's model doesn't describe. Many carriers would lie further from the edge than the band was followed, so the conductivity mass and the polaron's mass are rough.", "Each band within 0.12 eV of an edge is calculated out to 0.4 Å⁻¹ from it, and interpolated smoothly between the calculated directions. The conductivity mass is from the carriers' mean squared speed in those bands, by Boltzmann's weights. Their kT is set to two fifths of the phonons' energy, so that a parabolic band's current would be carried at that energy.", "For the coupling and the range of masses, a band is taken as a parabola in each direction, which understates α and the polaron's mass where it flattens further out. Where it doesn't reach the phonons' energy, the parabola is fitted where it comes nearest to that, and is rough. In the coupling, a split-off band counts by its Boltzmann factor at 300 K, or is left out if it's over 0.04 eV away and flat in some direction. A polaron's mass is the conductivity mass times the factor that Feynman's whole solution gives for the ellipsoid that best fits its band."]}, "run_times": {"this_property": ["r²SCAN+rVV10 finite-difference Γ-point phonons with their ground state (40 atoms, 24 k-points): 4.5 min on 16 vCPUs (AMD EPYC).", "r²SCAN DFPT permittivity and Born charges with their ground state (40 atoms, 24 k-points, further k-points of its own for the field's response): 15 s on 16 vCPUs (AMD EPYC).", "r²SCAN+rVV10 single point with band energies, 2 runs (40 atoms, 24 k-points, bands at 105 k-points): 16 to 19 s each on 16 vCPUs (AMD EPYC).", "Together these used 85 vCPU-minutes."]}}